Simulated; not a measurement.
{"formula": "CaNi5Si3", "space_group": "Cmcm", "property": "plasma frequency and Fermi velocity", "method": {"name": "r²SCAN", "program": "The DFT code and BoltzTraP2 26.3.1", "known_error": "In our tests on 28 metals, its plasma frequencies missed the measured ones by 13% in the median and were mostly too high, most of all in the magnets Fe and FeSn, at 1.7 and 2.6 times the measured."}, "notes": ["BoltzTraP2 interpolated the bands from 1085 irreducible k-points. The sums over the Fermi surface are at 300 K, without spin–orbit coupling. The plasma frequency is Drude's, unscreened. All electrons are taken to have one mean free path λ, which isn't calculated. Correlations that make electrons heavier are left out."], "structure": {"cell": {"a": 3.652, "b": 11.654, "c": 11.496}, "sites": [["Ca", "4c", 0, 0.1637, 0.25], ["Ni", "4a", 0, 0, 0], ["Ni", "8f", 0, 0.1957, 0.565], ["Ni", "8f", 0, 0.4477, 0.1444], ["Si", "4c", 0, 0.892, 0.25], ["Si", "8f", 0, 0.3829, 0.5396]], "relaxed_in": "r²SCAN", "starting_structure": "a calculated one from the Alexandria database"}, "values": {"plasma_frequency_eV": 3.15, "rms_fermi_velocity_1e5_m_per_s": 3.47, "resistivity_times_mean_free_path_1e-16_ohm_m2": 18.5, "lowest_plasma_frequency_eV": 2.72, "highest_plasma_frequency_eV": 3.61, "resistivity_times_mean_free_path_along_best_axis_1e-16_ohm_m2": 14.5, "resistivity_times_mean_free_path_along_worst_axis_1e-16_ohm_m2": 23.3}, "ground_state": {"method": "r²SCAN", "program": "dft", "energy_above_hull_meV_per_atom": 0, "magnetic_order": "none"}, "notes_on_the_results": {"notes": ["The plasma frequency is 3.61 eV along a, 3.05 along c and 2.72 along b, with a root mean square of 3.15. On their own k-mesh, these sums have 0.43 states per eV and atom at the Fermi level.", "The resistivity times λ is 14.5 × 10⁻¹⁶ Ω m² along a, 19.7 along c and 23.3 along b, with a harmonic mean of 18.5."]}, "run_times": {"this_property": ["r²SCAN single point with band energies, 8 runs (18 atoms, 192 k-points): from 15 s (bands at 68 k-points) to 46 s (bands at 320 k-points) on 16 vCPUs (AMD EPYC), summing to 4.7 min.", "BoltzTraP2, band interpolation and Boltzmann transport, 4 runs (18 atoms, 8 bands): from 3 s (68 irreducible k-points) to 7 s (1,085 irreducible k-points) on 4 vCPUs, summing to 17 s.", "Together these used 76 vCPU-minutes."]}}